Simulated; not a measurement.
{"formula": "CuTiS3", "space_group": "Pnma", "property": "relaxed structure and formation energy", "method": {"name": "r²SCAN", "program": "dft", "known_error": "On compounds other than oxides and halides in our tests, it missed measured formation enthalpies by 0.06 eV per atom and volumes by 1.6% on average. Its competing phases and elements may have used any of our builds. Put on one zero, their energies agreed within 0.13 meV per atom in nine of ten, but about one magnetic run in fifty ended in another state."}, "notes": ["A learned potential took the relaxation's first steps, and DFT finished it. No distortion of lower symmetry was looked for, except any that an order of spins or orbitals brings, so the crystal may be unstable against one.", "The hull is built from a list of measured and predicted phases of these elements, in the same method. Most of those were relaxed by a learned potential and then loosely by DFT, which in a few left the potential's cell as it was.", "In our tests the cohesive energies of 22 transition metals missed by 0.4 eV per atom on average, and a compound carries its elements' errors in proportion.", "The states at the Fermi level are averaged over about 0.1 eV.", "A label such as S1 counts that element's sites, in the structure's order.", "The formation energy is relative to fcc Cu, ω-Ti (lower in r²SCAN than its usual form) and orthorhombic S₈.", "Our list of phases has no other structure of this formula, so none was compared."], "structure": {"cell": {"a": 9.51, "b": 3.446, "c": 11.69}, "sites": [["Cu", "4c", 0.2226, 0.25, 0.2103], ["Ti", "4c", 0.3967, 0.25, 0.8799], ["S", "4c", 0.2732, 0.25, 0.3998], ["S", "4c", 0.4159, 0.25, 0.0991], ["S", "4c", 0.4204, 0.25, 0.6792]], "relaxed_in": "r²SCAN", "before_relaxation": {"source": "a calculated one from the Alexandria database", "space_group": "Pnma", "cell": {"a": 9.531, "b": 3.457, "c": 11.75}, "sites": [["Cu", "4c", 0.2202, 0.25, 0.2107], ["Ti", "4c", 0.3987, 0.25, 0.8788], ["S", "4c", 0.2718, 0.25, 0.4002], ["S", "4c", 0.4141, 0.25, 0.0985], ["S", "4c", 0.425, 0.25, 0.6794]]}}, "values": {"formation_energy_eV_per_atom": -0.944, "energy_above_hull_meV_per_atom": 73, "cohesive_energy_eV_per_atom": 4.43, "band_gap_eV": 0.0, "states_at_fermi_level_per_eV_per_atom": 0.54, "unenhanced_sommerfeld_coefficient_mJ_per_K2_per_mol_of_atoms": 1.27, "density_g_per_cm3": 3.6, "volume_Å3_per_atom": 19.15, "magnetic_order": "none", "dimensions_of_bonding": 3, "is_polar": false, "nearest_neighbours_Å": {"Cu–S": 2.23, "Ti–S": 2.36}, "neighbours": {"Cu": "4 S (2 at 2.23, 1 at 2.25 and 1 at 2.27 Å) and 2 Ti at 2.86 Å [CuS₄ tetrahedron, angles 101 to 114°]", "Ti": "6 S at 2.36 to 2.57 Å and 2 Cu at 2.86 Å [TiS₆ octahedron, angles 81 to 99°]", "S1": "1 Cu at 2.27 Å and 2 Ti at 2.37 Å", "S2": "1 Cu at 2.25 Å and 3 Ti (2 at 2.49 and 1 at 2.57 Å)", "S3": "2 Cu at 2.23 Å and 1 Ti at 2.36 Å"}, "shortest_distances_of_other_pairs_Å": {"Cu–Cu": 3.45, "Ti–Ti": 3.45}, "lowest_mixture_of_other_formulas": [{"formula": "CuTi4S8", "space_group": "F-43m", "share_of_atoms": 0.52, "formation_energy_eV_per_atom": -1.427, "structure_is_by_analogy": true}, {"formula": "CuS", "space_group": "R-3m", "share_of_atoms": 0.32, "formation_energy_eV_per_atom": -0.293, "structure_is_from": "our own calculations"}, {"formula": "TiS3", "space_group": "P2_1/m", "share_of_atoms": 0.16, "formation_energy_eV_per_atom": -1.132, "structure_is_from": "the Materials Project"}], "energy_above_that_mixture_meV_per_atom": 73}, "notes_on_the_results": {"notes": ["Through its 4 S, Cu shares edges with 2 Ti, and corners with 2 Cu (Cu–S–Cu 101°) and 3 Ti. Through its 6 S, Ti shares edges with 2 Cu and 4 Ti, and corners with 3 Cu.", "The CuS in the mixture lies 8 meV per atom below a measured form, which is in space group P6_3/mmc (COD 9009723).", "No lower state came from starting with parallel or opposed spins."]}, "run_times": {"relaxation_and_ground_state": ["The learned potential PET-MAD, first guess at the structure, which DFT may not use (20 atoms): 12 s on 4 vCPUs (AMD EPYC).", "r²SCAN single point, 3 runs (20 atoms): from 16 s (80 k-points, light settings) to 38 s (108 k-points, light settings) on 4 vCPUs (Intel Xeon), summing to 85 s.", "r²SCAN single point, 9 runs: from 9 s (20 atoms, 240 k-points) to 45 s (40 atoms, 54 k-points, spin-polarised, light settings) on 16 vCPUs, summing to 2.9 min.", "r²SCAN relaxation (20 atoms, 108 k-points, 5 steps): 15 s on 16 vCPUs (Intel Xeon).", "r²SCAN single point with band energies (20 atoms, 120 k-points, bands at 132 k-points): 26 s on 16 vCPUs (Intel Xeon).", "Together these used 64 vCPU-minutes."]}}